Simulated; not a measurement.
{"formula": "ScRu2Al2", "space_group": "P4/mbm", "property": "optical response and colour of a metal", "method": {"name": "r²SCAN", "program": "dft", "known_error": "In our tests on 21 metals, its reflectance near 633 nm missed the measured one by 4 percentage points in the median, but by 19 to 28 in copper, TiN and AuAl₂, and in an earlier test by 38 in VN."}, "notes": ["The spectrum is that of independent particles, without local fields or spin–orbit coupling. The free electrons' damping isn't calculated, but taken as 0.1 eV. The transitions between bands are smeared by 0.1 eV, and their lifetimes, which would smooth peaks and dips, are left out.", "A reflectance is a flat surface's at normal incidence, and the colour is that of its mirror reflection in daylight. They and ε are means over polarisations. The film is free-standing and has that mean ε, and the sunlight is AM1.5G. The sphere is far smaller than the wavelength, and a value for a range is a mean over photon energy. The dip is the lowest clear local minimum from 390 to 750 nm, and its place is only rough.", "The lowest plasmon is taken as the first energy at which ε₁ rises through zero with an ε₂ under 2, or under 5 if that zero is sharp. The strongest peak of energy loss can lie far higher. Over 8 eV ε₁ often grazes zero, so the plasmon can be many eV wide, and another zero could have counted. Its energy hasn't been tested against measurement."], "structure": {"cell": {"a": 7.111, "c": 2.994}, "sites": [["Sc", "2a", 0, 0, 0], ["Ru", "4h", 0.1674, 0.6674, 0.5], ["Al", "4g", 0.3721, 0.8721, 0]], "relaxed_in": "r²SCAN", "starting_structure": "a calculated one from the Alexandria database"}, "values": {"unscreened_plasma_energy_of_free_electrons_eV": 3.61, "least_unscreened_plasma_energy_over_polarisations_eV": 3.05, "polarisation_of_plasmon_and_onset": "across c", "lowest_plasmon_eV": 18.63, "interband_onset_eV": null, "reflectance_percent": {"450 nm": 45, "550 nm": 58, "633 nm": 58, "650 nm": 58}, "permittivity_at_633_nm": {"ε1": -2.4, "ε2": 23}, "dip_in_reflectance": {"wavelength_nm": 420, "reflectance_percent": 37}, "interband_ε2": {"0.5 eV": 37, "0.75 eV": 37, "1 eV": 43, "1.25 eV": 30, "1.5 eV": 28, "2 eV": 22, "3 eV": 8.8, "5 eV": 9.7}, "plasmonic_quality_−ε1/ε2_at_633_nm": 0.11, "colour_CIELAB": {"L*": 80, "a*": -2, "b*": 12, "C*": 12}, "sunlight_absorbed_by_an_opaque_piece_percent": 44, "daylight_through_a_10_nm_film_percent": 26, "width_of_hyperbolic_range_eV": 0.0, "absorption_of_a_small_sphere_in_water_um2_per_um3": {"400 to 700 nm": 18, "700 to 1350 nm": 4.5}, "mean_interband_ε2_from_800_to_2500_nm": 36}, "ground_state": {"method": "r²SCAN", "program": "dft", "energy_above_hull_meV_per_atom": 59, "magnetic_order": "none"}, "notes_on_the_results": {"notes": ["The free electrons' plasma energy is 3.61 eV (3.9 across c and 3.0 along c). The plasmon is given for light polarised across c, where the crystal conducts best. That polarisation's ε₁ first rises through zero at 0.62 eV, but with an ε₂ of 55 that is too damped to count as a plasmon. The lowest zero that is sharp, or has little loss, is the plasmon at 18.63 eV.", "Up to 8 eV, the mean ε₂ of the transitions between bands has local peaks of 46 at 0.9 eV and 12 at 3.7 eV. For light polarised across c, the ε₂ of the transitions between bands is already over 1 at 0.3 eV, the lowest energy that is looked at, so no onset is given. A clear window, in which it stays under 1 just above the plasmon, is looked for only where the plasmon lies under 5 eV.", "At 633 nm, by axis, ε is −6.9 + 25i across c and 6.5 + 19i along c. Depending on the polarisation, it reflects 63% across c and 49% along c, a contrast of 14 points.", "Between 0.5 and 5 eV, a small sphere of it in water absorbs with its most prominent peak at 2.84 eV, where its cross-section for each volume is 30 μm² per μm³ and ε is −1.9 + 8.1i for the polarisation that absorbs most. By 5 eV that cross-section has risen further, to 54. The sphere's plasmon needs ε₁ near −3.5 and a small ε₂.", "From 0.93 eV to 2.93 eV, ε₁ is negative for one polarisation and positive for another, and that is the widest of several such stretches. But to count as hyperbolic it has to be larger in size than ε₂ in both, and no such range is 0.05 eV wide. Within that stretch it comes nearest at 2.70 eV, where ε is −4.1 + 9.6i across c and 4.0 + 9.4i along c."]}, "run_times": {"this_property": ["r²SCAN single point with independent-particle optics (10 atoms, 400 k-points, 200-point k-mesh for the optics, 128 bands, k·p interpolation between the k-points): 60 s on 4 vCPUs (AMD EPYC)."]}}